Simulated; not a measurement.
{"formula": "CaCrRuP2", "space_group": "I-4m2", "property": "optical response and colour of a metal", "method": {"name": "r²SCAN", "program": "dft", "known_error": "In our tests on 21 metals, its reflectance near 633 nm missed the measured one by 4 percentage points in the median, but by 19 to 28 in copper, TiN and AuAl₂, and in an earlier test by 38 in VN."}, "notes": ["The spectrum is that of independent particles, without local fields or spin–orbit coupling. The free electrons' damping isn't calculated, but taken as 0.1 eV. The transitions between bands are smeared by 0.1 eV, and their lifetimes, which would smooth peaks and dips, are left out.", "A reflectance is a flat surface's at normal incidence, and the colour is that of its mirror reflection in daylight. They and ε are means over polarisations. The film is free-standing and has that mean ε, and the sunlight is AM1.5G. The sphere is far smaller than the wavelength, and a value for a range is a mean over photon energy.", "These are the figures of the magnetic order that is given, and can change much with that order. The plasma energy and colour can be far off if the moments are false.", "The lowest plasmon is taken as the first energy at which ε₁ rises through zero with an ε₂ under 2, or under 5 if that zero is sharp. The strongest peak of energy loss can lie far higher. Over 8 eV ε₁ often grazes zero, so the plasmon can be many eV wide, and another zero could have counted. Its energy hasn't been tested against measurement.", "The remaining notes are on the crystal's structure and ground state.", "r²SCAN puts the magnetic metals Cr, Fe and Co too low in energy beside many of their compounds, so one that has been made can seem unstable, most of all where that element is among its competing phases.", "r²SCAN can give a metal moments that are too large, or that the real one lacks, and can choose the wrong order."], "structure": {"cell": {"a": 3.989, "c": 10.044}, "sites": [["Ca", "2a", 0, 0, 0], ["Cr", "2c", 0, 0.5, 0.25], ["Ru", "2d", 0, 0.5, 0.75], ["P", "4e", 0, 0, 0.3736]], "relaxed_in": "r²SCAN", "starting_structure": "a calculated one from the Alexandria database"}, "values": {"unscreened_plasma_energy_of_free_electrons_eV": 3.51, "polarisation_of_plasmon_and_onset": "none, as they are those of the mean ε", "lowest_plasmon_eV": 19.42, "interband_onset_eV": null, "reflectance_percent": {"450 nm": 41, "550 nm": 42, "633 nm": 47, "650 nm": 47}, "permittivity_at_633_nm": {"ε1": 4.3, "ε2": 17}, "interband_ε2": {"0.5 eV": 14, "0.75 eV": 25, "1 eV": 19, "1.25 eV": 13, "1.5 eV": 17, "2 eV": 16, "3 eV": 12, "5 eV": 8.5}, "colour_CIELAB": {"L*": 72, "a*": 2, "b*": 2, "C*": 3}, "sunlight_absorbed_by_an_opaque_piece_percent": 53, "daylight_through_a_10_nm_film_percent": 30, "width_of_hyperbolic_range_eV": 0.0, "absorption_of_a_small_sphere_in_water_um2_per_um3": {"400 to 700 nm": 15, "700 to 1350 nm": 6.0}, "mean_interband_ε2_from_800_to_2500_nm": 18}, "ground_state": {"method": "r²SCAN", "program": "dft", "energy_above_hull_meV_per_atom": 9, "magnetic_order": "ferromagnetic"}, "notes_on_the_results": {"notes": ["The mean ε₁ first rises through zero at 0.59 eV, but with an ε₂ of 26 that is too damped to count as a plasmon. The lowest zero that is sharp, or has little loss, is the plasmon at 19.42 eV.", "Up to 8 eV, the mean ε₂ of the transitions between bands has local peaks of 26 at 0.7 eV and 19 at 1.7 eV. It is already over 1 at 0.3 eV, the lowest energy that is looked at, so no onset is given. A clear window, in which it stays under 1 just above the plasmon, is looked for only where the plasmon lies under 5 eV.", "The absorption of a small sphere of it in water has no strong, clear peak between 0.5 and 5 eV, but rises to 46 μm² per μm³ by 5 eV. The sphere's plasmon needs ε₁ near −3.5 and a small ε₂.", "From 6.78 eV to 8 eV, the highest that is looked at, ε₁ is negative for one polarisation and positive for another, and that is the widest of several such stretches. But to count as hyperbolic it has to be larger in size than ε₂ in both, and no such range is 0.05 eV wide. Within that stretch it comes nearest at 7.35 eV, where ε is 0.74 + 5.5i across c and −0.96 + 7.1i along c."]}, "run_times": {"this_property": ["r²SCAN single point with independent-particle optics (5 atoms, 1,568 k-points, 784-point k-mesh for the optics, 67 bands, k·p interpolation between the k-points, spin-polarised): 93 s on 4 vCPUs (AMD EPYC)."]}}